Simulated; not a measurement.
{"material": "amorphous Sm₀.₈Sc₀.₂O₁.₅ on 4H-SiC", "family": "amorphous insulators on GaN and silicon carbide", "design": {"channel": "4H-SiC", "host": "Sm", "guest": "Sc", "share": 0.2, "nitrogen": 0}, "what": "one periodic stack of partly crystallised Sm₀.₈Sc₀.₂O₁.₅ and 4H-SiC(0001), with two interfaces", "formula": "Sc7Sm29C120H24O66Si120", "method": "Quenched from the melt with the learned potential PET-MAD, and partly relaxed in r²SCAN (our DFT code) with the channel's inner planes held. The barriers use this stack's line-up, HSE06 edges for the channel, and dielectric-dependent PBE0 edges for the vibrating glass. The channel is two mirrored halves, whose backs are capped with hydrogen and face each other across a gap.", "check_against_measurements": {"summary": "Barriers for holes were compared with 18 photoemission values from three groups, mostly of simple oxides on GaN. A change of insulator within one group's values was 0.63 eV off, against 1.03 eV for predicting no change, but among the metal oxides alone it was hardly better than predicting no change. Barriers for electrons failed the same check (1.6 eV off, no better than no change), and oxynitrides, the interface's own dipole and the other properties are unchecked.", "properties": {"barrier for holes": {"bar": "missed, with an error in a change of 0.63 eV, where 0.5 was allowed and predicting no change gives 1.03", "least_change_taken_as_resolved": "0.65 eV"}}, "failed": {"barrier for electrons": "an error in a change of 1.63 eV, against a bar of 0.50 and 1.60 for predicting no change"}}, "known_limit": "Against 12 measured cases on GaN and SiC, ten of this method's conduction edges were within about 0.8 eV, as often high as low. MgO's was about 3 eV too low, and that of an oxide of Al and Ti 1.5 eV too high. So a change in the barrier for electrons between insulators was no better than predicting none. Where our DFT code holds a lanthanide's 4f shell in the core, it uses pslibrary's PAW files with an added f projector. That projector was set by agreement with VASP, so a repeat in VASP isn't wholly independent.", "caveats": ["The learned potential treated Sm as Y. DFT has Sm with its 4f shell in the core, so the edges leave out any 4f levels.", "By our own rule, a cell is partly crystallised if its cations' strongest Bragg peak is over half a perfect crystal's. Glassy ones have 0.15 to 0.4 of it, and some lie between.", "The hybrid's gaps of these glasses can miss those of real films by about 2 eV either way. Silica's is 9.9 eV against a measured 8.9 (Afanas'ev and Stesmans, 2000), and MgO's barriers on GaN are 2.3 eV for holes and 0.1 for electrons, against a measured 1.2 and 2.8 (Supardan and colleagues, 2019)."], "caution": "Some of these results are doubtful; see the notes after them.", "quench_ps": 13.8, "partly_crystallised": true, "strongest_bragg_peak_of_the_cations": 0.551, "barriers_ev": {"electrons": 0.316, "holes": 2.009}, "r2scan_gap_at_one_k_point_ev": 1.436, "largest_force_left_ev_angstrom": 0.24, "structure_from_learned_potential": {"lattice_angstrom": [[9.228, 5.328, 0.0], [-9.228, 5.328, 0.0], [0.0, 0.0, 45.114]], "sites_fractional": [["Si", 0.0032, 0.5055, 0.6086], ["Si", 0.1741, 0.8392, 0.6076], ["Si", 0.0015, 0.0024, 0.6081], ["Si", 0.1707, 0.3362, 0.6074], ["Si", 0.3345, 0.6705, 0.6078], ["Si", 0.3335, 0.1701, 0.6069], ["Si", 0.5004, 0.5048, 0.6069], ["Si", 0.6625, 0.8341, 0.6075], ["Si", 0.5001, 0.0057, 0.6075], ["Si", 0.6683, 0.3388, 0.6091], ["Si", 0.8355, 0.6727, 0.6069], ["Si", 0.8344, 0.1668, 0.6099], ["C", 0.1682, 0.6695, 0.5938], ["C", 0.3352, 0.0048, 0.5928], ["C", 0.1662, 0.1681, 0.5934], ["C", 0.3342, 0.5042, 0.5933], ["C", 0.4985, 0.8372, 0.5936], ["C", 0.502, 0.3371, 0.594], ["C", 0.6679, 0.6701, 0.5932], ["C", 0.8337, 0.0015, 0.5945], ["C", 0.6703, 0.1718, 0.5951], ["C", 0.8352, 0.5036, 0.5945], ["C", 0.0045, 0.8376, 0.5941], ["C", 0.0006, 0.3356, 0.5953], ["Si", 0.1668, 0.6669, 0.5518], ["Si", 0.3335, 0.0006, 0.5514], ["Si", 0.1663, 0.1666, 0.5516], ["Si", 0.3334, 0.5008, 0.5516], ["Si", 0.4995, 0.8339, 0.5517], ["Si", 0.5006, 0.3339, 0.5519], ["Si", 0.6668, 0.6672, 0.5515], ["Si", 0.8334, 0.0006, 0.5522], ["Si", 0.6676, 0.1677, 0.5523], ["Si", 0.8334, 0.5002, 0.552], ["Si", 0.0009, 0.8343, 0.5518], ["Si", 0.9997, 0.3335, 0.5524], ["C", 0.1667, 0.5, 0.5378], ["C", 0.3333, 0.8333, 0.5378], ["C", 0.1667, 1.0, 0.5378], ["C", 0.3333, 0.3333, 0.5378], ["C", 0.5, 0.6667, 0.5378], ["C", 0.5, 0.1667, 0.5378], ["C", 0.6667, 0.5, 0.5378], ["C", 0.8333, 0.8333, 0.5378], ["C", 0.6667, 1.0, 0.5378], ["C", 0.8333, 0.3333, 0.5378], ["C", 0.0, 0.6667, 0.5378], ["C", 0.0, 0.1667, 0.5378], ["Si", 0.1667, 0.5, 0.4958], ["Si", 0.3333, 0.8333, 0.4958], ["Si", 0.1667, 1.0, 0.4958], ["Si", 0.3333, 0.3333, 0.4958], ["Si", 0.5, 0.6667, 0.4958], ["Si", 0.5, 0.1667, 0.4958], ["Si", 0.6667, 0.5, 0.4958], ["Si", 0.8333, 0.8333, 0.4958], ["Si", 0.6667, 1.0, 0.4958], ["Si", 0.8333, 0.3333, 0.4958], ["Si", 0.0, 0.6667, 0.4958], ["Si", 0.0, 0.1667, 0.4958], ["C", 0.1667, 0.6667, 0.4818], ["C", 0.3333, 0.0, 0.4818], ["C", 0.1667, 0.1667, 0.4818], ["C", 0.3333, 0.5, 0.4818], ["C", 0.5, 0.8333, 0.4818], ["C", 0.5, 0.3333, 0.4818], ["C", 0.6667, 0.6667, 0.4818], ["C", 0.8333, 0.0, 0.4818], ["C", 0.6667, 0.1667, 0.4818], ["C", 0.8333, 0.5, 0.4818], ["C", 0.0, 0.8333, 0.4818], ["C", 0.0, 0.3333, 0.4818], ["Si", 0.1667, 0.6667, 0.44], ["Si", 0.3333, 0.0, 0.44], ["Si", 0.1667, 0.1667, 0.44], ["Si", 0.3333, 0.5, 0.44], ["Si", 0.5, 0.8333, 0.44], ["Si", 0.5, 0.3333, 0.44], ["Si", 0.6667, 0.6667, 0.44], ["Si", 0.8333, 0.0, 0.44], ["Si", 0.6667, 0.1667, 0.44], ["Si", 0.8333, 0.5, 0.44], ["Si", 0.0, 0.8333, 0.44], ["Si", 0.0, 0.3333, 0.44], ["C", 1.0, 0.5, 0.4262], ["C", 0.1667, 0.8333, 0.4262], ["C", 0.0, 0.0, 0.4262], ["C", 0.1667, 0.3333, 0.4262], ["C", 0.3333, 0.6667, 0.4262], ["C", 0.3333, 0.1667, 0.4262], ["C", 0.5, 0.5, 0.4262], ["C", 0.6667, 0.8333, 0.4262], ["C", 0.5, 1.0, 0.4262], ["C", 0.6667, 0.3333, 0.4262], ["C", 0.8333, 0.6667, 0.4262], ["C", 0.8333, 0.1667, 0.4262], ["Si", 1.0, 0.5, 0.3842], ["Si", 0.1667, 0.8333, 0.3842], ["Si", 0.0, 0.0, 0.3842], ["Si", 0.1667, 0.3333, 0.3842], ["Si", 0.3333, 0.6667, 0.3842], ["Si", 0.3333, 0.1667, 0.3842], ["Si", 0.5, 0.5, 0.3842], ["Si", 0.6667, 0.8333, 0.3842], ["Si", 0.5, 1.0, 0.3842], ["Si", 0.6667, 0.3333, 0.3842], ["Si", 0.8333, 0.6667, 0.3842], ["Si", 0.8333, 0.1667, 0.3842], ["C", 0.1667, 0.6667, 0.3702], ["C", 0.3333, 0.0, 0.3702], ["C", 0.1667, 0.1667, 0.3702], ["C", 0.3333, 0.5, 0.3702], ["C", 0.5, 0.8333, 0.3702], ["C", 0.5, 0.3333, 0.3702], ["C", 0.6667, 0.6667, 0.3702], ["C", 0.8333, 0.0, 0.3702], ["C", 0.6667, 0.1667, 0.3702], ["C", 0.8333, 0.5, 0.3702], ["C", 0.0, 0.8333, 0.3702], ["C", 0.0, 0.3333, 0.3702], ["H", 0.1667, 0.6667, 0.3465], ["H", 0.3333, 0.0, 0.3465], ["H", 0.1667, 0.1667, 0.3465], ["H", 0.3333, 0.5, 0.3465], ["H", 0.5, 0.8333, 0.3465], ["H", 0.5, 0.3333, 0.3465], ["H", 0.6667, 0.6667, 0.3465], ["H", 0.8333, 0.0, 0.3465], ["H", 0.6667, 0.1667, 0.3465], ["H", 0.8333, 0.5, 0.3465], ["H", 0.0, 0.8333, 0.3465], ["H", 0.0, 0.3333, 0.3465], ["Si", 0.0041, 0.5007, 0.9986], ["Si", 0.1711, 0.8294, 0.0004], ["Si", 0.9973, 0.9963, 0.9983], ["Si", 0.1665, 0.3307, 0.9996], ["Si", 0.3322, 0.662, 0.0013], ["Si", 0.3325, 0.1709, 0.9973], ["Si", 0.5056, 0.5085, 0.999], ["Si", 0.6654, 0.8433, 0.001], ["Si", 0.4997, 0.0013, 0.0085], ["Si", 0.6683, 0.3383, 0.9975], ["Si", 0.8391, 0.6702, 0.0006], ["Si", 0.8352, 0.1672, 0.9973], ["C", 0.1671, 0.6644, 0.0148], ["C", 0.3336, 0.0041, 0.0134], ["C", 0.1654, 0.1635, 0.0131], ["C", 0.3347, 0.497, 0.0143], ["C", 0.4971, 0.8334, 0.0157], ["C", 0.5005, 0.336, 0.0121], ["C", 0.6706, 0.6745, 0.0134], ["C", 0.8355, 0.004, 0.0136], ["C", 0.6687, 0.1689, 0.0125], ["C", 0.8356, 0.5005, 0.0134], ["C", 0.0055, 0.8352, 0.0139], ["C", 0.9995, 0.3324, 0.0129], ["Si", 0.1656, 0.6654, 0.0561], ["Si", 0.3324, 0.0011, 0.0564], ["Si", 0.1664, 0.1662, 0.0551], ["Si", 0.3332, 0.4986, 0.0558], ["Si", 0.4995, 0.8326, 0.0573], ["Si", 0.4997, 0.3342, 0.0548], ["Si", 0.6675, 0.6679, 0.0555], ["Si", 0.8348, 0.0013, 0.0555], ["Si", 0.6683, 0.1682, 0.056], ["Si", 0.8339, 0.5002, 0.0553], ["Si", 0.0008, 0.8336, 0.0556], ["Si", 0.9999, 0.333, 0.0551], ["C", 0.1667, 0.5, 0.0696], ["C", 0.3333, 0.8333, 0.0696], ["C", 0.1667, 1.0, 0.0696], ["C", 0.3333, 0.3333, 0.0696], ["C", 0.5, 0.6667, 0.0696], ["C", 0.5, 0.1667, 0.0696], ["C", 0.6667, 0.5, 0.0696], ["C", 0.8333, 0.8333, 0.0696], ["C", 0.6667, 1.0, 0.0696], ["C", 0.8333, 0.3333, 0.0696], ["C", 0.0, 0.6667, 0.0696], ["C", 0.0, 0.1667, 0.0696], ["Si", 0.1667, 0.5, 0.1116], ["Si", 0.3333, 0.8333, 0.1116], ["Si", 0.1667, 1.0, 0.1116], ["Si", 0.3333, 0.3333, 0.1116], ["Si", 0.5, 0.6667, 0.1116], ["Si", 0.5, 0.1667, 0.1116], ["Si", 0.6667, 0.5, 0.1116], ["Si", 0.8333, 0.8333, 0.1116], ["Si", 0.6667, 1.0, 0.1116], ["Si", 0.8333, 0.3333, 0.1116], ["Si", 0.0, 0.6667, 0.1116], ["Si", 0.0, 0.1667, 0.1116], ["C", 0.1667, 0.6667, 0.1256], ["C", 0.3333, 0.0, 0.1256], ["C", 0.1667, 0.1667, 0.1256], ["C", 0.3333, 0.5, 0.1256], ["C", 0.5, 0.8333, 0.1256], ["C", 0.5, 0.3333, 0.1256], ["C", 0.6667, 0.6667, 0.1256], ["C", 0.8333, 0.0, 0.1256], ["C", 0.6667, 0.1667, 0.1256], ["C", 0.8333, 0.5, 0.1256], ["C", 0.0, 0.8333, 0.1256], ["C", 0.0, 0.3333, 0.1256], ["Si", 0.1667, 0.6667, 0.1674], ["Si", 0.3333, 0.0, 0.1674], ["Si", 0.1667, 0.1667, 0.1674], ["Si", 0.3333, 0.5, 0.1674], ["Si", 0.5, 0.8333, 0.1674], ["Si", 0.5, 0.3333, 0.1674], ["Si", 0.6667, 0.6667, 0.1674], ["Si", 0.8333, 0.0, 0.1674], ["Si", 0.6667, 0.1667, 0.1674], ["Si", 0.8333, 0.5, 0.1674], ["Si", 0.0, 0.8333, 0.1674], ["Si", 0.0, 0.3333, 0.1674], ["C", 1.0, 0.5, 0.1813], ["C", 0.1667, 0.8333, 0.1813], ["C", 0.0, 0.0, 0.1813], ["C", 0.1667, 0.3333, 0.1813], ["C", 0.3333, 0.6667, 0.1813], ["C", 0.3333, 0.1667, 0.1813], ["C", 0.5, 0.5, 0.1813], ["C", 0.6667, 0.8333, 0.1813], ["C", 0.5, 1.0, 0.1813], ["C", 0.6667, 0.3333, 0.1813], ["C", 0.8333, 0.6667, 0.1813], ["C", 0.8333, 0.1667, 0.1813], ["Si", 1.0, 0.5, 0.2232], ["Si", 0.1667, 0.8333, 0.2232], ["Si", 0.0, 0.0, 0.2232], ["Si", 0.1667, 0.3333, 0.2232], ["Si", 0.3333, 0.6667, 0.2232], ["Si", 0.3333, 0.1667, 0.2232], ["Si", 0.5, 0.5, 0.2232], ["Si", 0.6667, 0.8333, 0.2232], ["Si", 0.5, 1.0, 0.2232], ["Si", 0.6667, 0.3333, 0.2232], ["Si", 0.8333, 0.6667, 0.2232], ["Si", 0.8333, 0.1667, 0.2232], ["C", 0.1667, 0.6667, 0.2372], ["C", 0.3333, 0.0, 0.2372], ["C", 0.1667, 0.1667, 0.2372], ["C", 0.3333, 0.5, 0.2372], ["C", 0.5, 0.8333, 0.2372], ["C", 0.5, 0.3333, 0.2372], ["C", 0.6667, 0.6667, 0.2372], ["C", 0.8333, 0.0, 0.2372], ["C", 0.6667, 0.1667, 0.2372], ["C", 0.8333, 0.5, 0.2372], ["C", 0.0, 0.8333, 0.2372], ["C", 0.0, 0.3333, 0.2372], ["H", 0.1667, 0.6667, 0.2609], ["H", 0.3333, 0.0, 0.2609], ["H", 0.1667, 0.1667, 0.2609], ["H", 0.3333, 0.5, 0.2609], ["H", 0.5, 0.8333, 0.2609], ["H", 0.5, 0.3333, 0.2609], ["H", 0.6667, 0.6667, 0.2609], ["H", 0.8333, 0.0, 0.2609], ["H", 0.6667, 0.1667, 0.2609], ["H", 0.8333, 0.5, 0.2609], ["H", 0.0, 0.8333, 0.2609], ["H", 0.0, 0.3333, 0.2609], ["O", 0.8972, 0.3802, 0.9086], ["Sm", 0.1831, 0.1789, 0.8034], ["Sm", 0.7172, 0.7457, 0.938], ["O", 0.7079, 0.5859, 0.9083], ["Sm", 0.3305, 0.5098, 0.675], ["Sc", 0.112, 0.8267, 0.8683], ["O", 0.6498, 0.8668, 0.9658], ["Sc", 0.4341, 0.3505, 0.7404], ["O", 0.1948, 0.83, 0.9648], ["O", 0.6667, 0.3462, 0.6462], ["O", 0.6558, 0.346, 0.8551], ["Sm", 0.373, 0.846, 0.6777], ["O", 0.7326, 0.9056, 0.9042], ["O", 0.0718, 0.7361, 0.9088], ["O", 0.8418, 0.5048, 0.696], ["O", 0.0011, 0.0024, 0.6453], ["O", 0.5057, 0.6701, 0.8532], ["O", 0.2145, 0.4613, 0.9126], ["O", 0.0891, 0.5078, 0.7546], ["O", 0.84, 0.6806, 0.6434], ["Sm", 0.1438, 0.9469, 0.7404], ["O", 0.3199, 0.1667, 0.9606], ["O", 0.0217, 0.4032, 0.8481], ["Sm", 0.1447, 0.9573, 0.9355], ["O", 0.4006, 0.6969, 0.7121], ["O", 0.5472, 0.0363, 0.7005], ["O", 0.3339, 0.6718, 0.6447], ["Sm", 0.4298, 0.155, 0.8691], ["O", 0.9235, 0.818, 0.855], ["Sc", 0.0055, 0.3076, 0.9319], ["O", 0.2895, 0.0851, 0.7024], ["O", 0.324, 0.7041, 0.7903], ["Sc", 0.263, 0.7048, 0.7449], ["O", 0.7583, 0.027, 0.8451], ["O", 0.847, 0.6773, 0.9646], ["O", 0.0069, 0.5157, 0.6455], ["O", 0.1047, 0.7254, 0.826], ["O", 0.9892, 0.0547, 0.7098], ["Sm", 0.3078, 0.9201, 0.8057], ["Sm", 0.5981, 0.0983, 0.7464], ["Sm", 0.487, 0.1767, 0.6747], ["O", 0.1224, 0.9513, 0.7907], ["O", 0.174, 0.7625, 0.7086], ["Sm", 0.8381, 0.511, 0.9326], ["O", 0.8327, 0.2587, 0.7266], ["O", 0.9821, 0.1843, 0.8962], ["O", 0.9831, 0.9765, 0.9622], ["O", 0.6711, 0.9327, 0.7641], ["O", 0.8282, 0.1651, 0.9608], ["O", 0.0859, 0.1357, 0.8464], ["Sm", 0.1682, 0.1646, 0.6769], ["O", 0.189, 0.8392, 0.644], ["O", 0.3293, 0.169, 0.6431], ["Sm", 0.3534, 0.379, 0.933], ["O", 0.8691, 0.4912, 0.7952], ["Sm", 0.4581, 0.6033, 0.8062], ["Sm", 0.6163, 0.5426, 0.8651], ["O", 0.2106, 0.0223, 0.8906], ["Sm", 0.0338, 0.2528, 0.7402], ["Sm", 0.814, 0.9517, 0.6739], ["O", 0.9764, 0.1887, 0.7869], ["Sc", 0.7768, 0.0638, 0.8001], ["Sm", 0.0158, 0.697, 0.6727], ["Sc", 0.9115, 0.0019, 0.8689], ["Sm", 0.6037, 0.7441, 0.736], ["O", 0.2626, 0.417, 0.8178], ["Sm", 0.6302, 0.343, 0.8056], ["O", 0.1628, 0.3204, 0.9635], ["O", 0.4987, 0.5128, 0.6431], ["Sm", 0.667, 0.5421, 0.6746], ["O", 0.4503, 0.3961, 0.697], ["O", 0.3421, 0.9294, 0.7562], ["O", 0.5207, 0.5302, 0.9627], ["O", 0.3917, 0.1735, 0.8194], ["O", 0.7229, 0.7434, 0.6987], ["O", 0.3415, 0.6585, 0.9666], ["O", 0.6583, 0.5705, 0.8153], ["Sm", 0.1797, 0.3511, 0.8665], ["O", 0.6116, 0.1033, 0.8937], ["Sm", 0.2321, 0.6729, 0.9298], ["Sm", 0.9178, 0.7236, 0.8046], ["O", 0.016, 0.5038, 0.9623], ["Sm", 0.0926, 0.5166, 0.8071], ["Sm", 0.811, 0.2653, 0.8686], ["Sm", 0.9057, 0.3379, 0.6794], ["O", 0.2317, 0.2214, 0.7537], ["O", 0.8364, 0.16, 0.6471], ["O", 0.6003, 0.3185, 0.7526], ["O", 0.1197, 0.3609, 0.6967], ["O", 0.3615, 0.9249, 0.8537], ["O", 0.6501, 0.8298, 0.6432], ["Sc", 0.6462, 0.0026, 0.9291], ["O", 0.4964, 0.5434, 0.7594], ["O", 0.449, 0.8358, 0.9155], ["O", 0.6519, 0.1481, 0.7962], ["O", 0.1847, 0.3367, 0.6433], ["Sm", 0.8721, 0.4928, 0.7456], ["O", 0.491, 0.0142, 0.6434], ["Sm", 0.533, 0.8769, 0.8698], ["O", 0.6767, 0.3443, 0.9622], ["O", 0.9446, 0.7251, 0.7539], ["O", 0.4037, 0.3556, 0.8854]]}, "structure_after_r2scan": {"lattice_angstrom": [[9.228, 5.328, 0.0], [-9.228, 5.328, 0.0], [0.0, 0.0, 45.114]], "sites_fractional": [["Si", 0.0013, 0.5081, 0.6073], ["Si", 0.1706, 0.836, 0.6065], ["Si", 0.9956, 0.9973, 0.6086], ["Si", 0.1647, 0.3332, 0.6074], ["Si", 0.3314, 0.6669, 0.6074], ["Si", 0.3338, 0.1679, 0.6066], ["Si", 0.4967, 0.5001, 0.6054], ["Si", 0.6608, 0.8304, 0.6067], ["Si", 0.497, 1.0, 0.6065], ["Si", 0.6662, 0.335, 0.6069], ["Si", 0.8303, 0.6679, 0.6052], ["Si", 0.83, 0.1644, 0.6082], ["C", 0.1675, 0.6687, 0.5928], ["C", 0.333, 0.0021, 0.5925], ["C", 0.1637, 0.1652, 0.5942], ["C", 0.3299, 0.5, 0.593], ["C", 0.4965, 0.8331, 0.5931], ["C", 0.4998, 0.3343, 0.5928], ["C", 0.664, 0.6668, 0.5922], ["C", 0.8311, 0.9991, 0.594], ["C", 0.666, 0.1672, 0.5938], ["C", 0.8326, 0.5012, 0.593], ["C", 0.0008, 0.8346, 0.5937], ["C", 0.9972, 0.3351, 0.5949], ["Si", 0.167, 0.6669, 0.5514], ["Si", 0.3332, 0.0002, 0.5513], ["Si", 0.1658, 0.166, 0.552], ["Si", 0.3324, 0.5001, 0.5515], ["Si", 0.499, 0.8331, 0.5516], ["Si", 0.5001, 0.3333, 0.5514], ["Si", 0.6661, 0.6666, 0.5511], ["Si", 0.8331, 1.0, 0.552], ["Si", 0.6667, 0.1667, 0.5518], ["Si", 0.8331, 0.4998, 0.5515], ["Si", 0.0005, 0.8341, 0.5517], ["Si", 0.9993, 0.3337, 0.5522], ["C", 0.1667, 0.5, 0.5378], ["C", 0.3333, 0.8333, 0.5378], ["C", 0.1667, 1.0, 0.5378], ["C", 0.3333, 0.3333, 0.5378], ["C", 0.5, 0.6667, 0.5378], ["C", 0.5, 0.1667, 0.5378], ["C", 0.6667, 0.5, 0.5378], ["C", 0.8333, 0.8333, 0.5378], ["C", 0.6667, 1.0, 0.5378], ["C", 0.8333, 0.3333, 0.5378], ["C", 0.0, 0.6667, 0.5378], ["C", 0.0, 0.1667, 0.5378], ["Si", 0.1667, 0.5, 0.4958], ["Si", 0.3333, 0.8333, 0.4958], ["Si", 0.1667, 1.0, 0.4958], ["Si", 0.3333, 0.3333, 0.4958], ["Si", 0.5, 0.6667, 0.4958], ["Si", 0.5, 0.1667, 0.4958], ["Si", 0.6667, 0.5, 0.4958], ["Si", 0.8333, 0.8333, 0.4958], ["Si", 0.6667, 1.0, 0.4958], ["Si", 0.8333, 0.3333, 0.4958], ["Si", 0.0, 0.6667, 0.4958], ["Si", 0.0, 0.1667, 0.4958], ["C", 0.1667, 0.6667, 0.4818], ["C", 0.3333, 0.0, 0.4818], ["C", 0.1667, 0.1667, 0.4818], ["C", 0.3333, 0.5, 0.4818], ["C", 0.5, 0.8333, 0.4818], ["C", 0.5, 0.3333, 0.4818], ["C", 0.6667, 0.6667, 0.4818], ["C", 0.8333, 0.0, 0.4818], ["C", 0.6667, 0.1667, 0.4818], ["C", 0.8333, 0.5, 0.4818], ["C", 0.0, 0.8333, 0.4818], ["C", 0.0, 0.3333, 0.4818], ["Si", 0.1667, 0.6667, 0.44], ["Si", 0.3333, 0.0, 0.44], ["Si", 0.1667, 0.1667, 0.44], ["Si", 0.3333, 0.5, 0.44], ["Si", 0.5, 0.8333, 0.44], ["Si", 0.5, 0.3333, 0.44], ["Si", 0.6667, 0.6667, 0.44], ["Si", 0.8333, 0.0, 0.44], ["Si", 0.6667, 0.1667, 0.44], ["Si", 0.8333, 0.5, 0.44], ["Si", 0.0, 0.8333, 0.44], ["Si", 0.0, 0.3333, 0.44], ["C", 1.0, 0.5, 0.4262], ["C", 0.1667, 0.8333, 0.4262], ["C", 0.0, 0.0, 0.4262], ["C", 0.1667, 0.3333, 0.4262], ["C", 0.3333, 0.6667, 0.4262], ["C", 0.3333, 0.1667, 0.4262], ["C", 0.5, 0.5, 0.4262], ["C", 0.6667, 0.8333, 0.4262], ["C", 0.5, 1.0, 0.4262], ["C", 0.6667, 0.3333, 0.4262], ["C", 0.8333, 0.6667, 0.4262], ["C", 0.8333, 0.1667, 0.4262], ["Si", 1.0, 0.5, 0.3842], ["Si", 0.1667, 0.8333, 0.3842], ["Si", 0.0, 0.0, 0.3842], ["Si", 0.1667, 0.3333, 0.3842], ["Si", 0.3333, 0.6667, 0.3842], ["Si", 0.3333, 0.1667, 0.3842], ["Si", 0.5, 0.5, 0.3842], ["Si", 0.6667, 0.8333, 0.3842], ["Si", 0.5, 1.0, 0.3842], ["Si", 0.6667, 0.3333, 0.3842], ["Si", 0.8333, 0.6667, 0.3842], ["Si", 0.8333, 0.1667, 0.3842], ["C", 0.1667, 0.6667, 0.3702], ["C", 0.3333, 0.0, 0.3702], ["C", 0.1667, 0.1667, 0.3702], ["C", 0.3333, 0.5, 0.3702], ["C", 0.5, 0.8333, 0.3702], ["C", 0.5, 0.3333, 0.3702], ["C", 0.6667, 0.6667, 0.3702], ["C", 0.8333, 0.0, 0.3702], ["C", 0.6667, 0.1667, 0.3702], ["C", 0.8333, 0.5, 0.3702], ["C", 0.0, 0.8333, 0.3702], ["C", 0.0, 0.3333, 0.3702], ["H", 0.1667, 0.6667, 0.3465], ["H", 0.3333, 0.0, 0.3465], ["H", 0.1667, 0.1667, 0.3465], ["H", 0.3333, 0.5, 0.3465], ["H", 0.5, 0.8333, 0.3465], ["H", 0.5, 0.3333, 0.3465], ["H", 0.6667, 0.6667, 0.3465], ["H", 0.8333, 0.0, 0.3465], ["H", 0.6667, 0.1667, 0.3465], ["H", 0.8333, 0.5, 0.3465], ["H", 0.0, 0.8333, 0.3465], ["H", 0.0, 0.3333, 0.3465], ["Si", 0.0043, 0.4977, 0.9992], ["Si", 0.1722, 0.827, 0.0007], ["Si", 0.9952, 0.996, 0.9994], ["Si", 0.1679, 0.3294, 0.0003], ["Si", 0.3326, 0.6603, 0.0021], ["Si", 0.3298, 0.1652, 0.9982], ["Si", 0.5033, 0.505, 0.0006], ["Si", 0.6646, 0.8431, 0.0019], ["Si", 0.4992, 0.9987, 0.0085], ["Si", 0.6642, 0.3332, 0.9981], ["Si", 0.8414, 0.669, 0.0002], ["Si", 0.8349, 0.1651, 0.9979], ["C", 0.1667, 0.6621, 0.0151], ["C", 0.3334, 0.0011, 0.0139], ["C", 0.1646, 0.1617, 0.0137], ["C", 0.3341, 0.4956, 0.0153], ["C", 0.496, 0.8315, 0.0164], ["C", 0.4982, 0.3325, 0.0128], ["C", 0.6718, 0.6735, 0.0132], ["C", 0.8341, 0.0025, 0.0146], ["C", 0.6681, 0.1668, 0.0129], ["C", 0.8343, 0.4979, 0.013], ["C", 0.006, 0.8341, 0.0139], ["C", 1.0, 0.3304, 0.0132], ["Si", 0.1655, 0.6649, 0.0561], ["Si", 0.3325, 0.0005, 0.0566], ["Si", 0.1664, 0.1659, 0.0554], ["Si", 0.3327, 0.4982, 0.0562], ["Si", 0.4991, 0.8325, 0.0576], ["Si", 0.499, 0.3332, 0.055], ["Si", 0.6682, 0.6683, 0.0555], ["Si", 0.8345, 0.0012, 0.0559], ["Si", 0.6679, 0.1674, 0.0561], ["Si", 0.8336, 0.4998, 0.0551], ["Si", 0.001, 0.8333, 0.0556], ["Si", 0.0, 0.3324, 0.0552], ["C", 0.1667, 0.5, 0.0696], ["C", 0.3333, 0.8333, 0.0696], ["C", 0.1667, 1.0, 0.0696], ["C", 0.3333, 0.3333, 0.0696], ["C", 0.5, 0.6667, 0.0696], ["C", 0.5, 0.1667, 0.0696], ["C", 0.6667, 0.5, 0.0696], ["C", 0.8333, 0.8333, 0.0696], ["C", 0.6667, 1.0, 0.0696], ["C", 0.8333, 0.3333, 0.0696], ["C", 0.0, 0.6667, 0.0696], ["C", 0.0, 0.1667, 0.0696], ["Si", 0.1667, 0.5, 0.1116], ["Si", 0.3333, 0.8333, 0.1116], ["Si", 0.1667, 1.0, 0.1116], ["Si", 0.3333, 0.3333, 0.1116], ["Si", 0.5, 0.6667, 0.1116], ["Si", 0.5, 0.1667, 0.1116], ["Si", 0.6667, 0.5, 0.1116], ["Si", 0.8333, 0.8333, 0.1116], ["Si", 0.6667, 1.0, 0.1116], ["Si", 0.8333, 0.3333, 0.1116], ["Si", 0.0, 0.6667, 0.1116], ["Si", 0.0, 0.1667, 0.1116], ["C", 0.1667, 0.6667, 0.1256], ["C", 0.3333, 0.0, 0.1256], ["C", 0.1667, 0.1667, 0.1256], ["C", 0.3333, 0.5, 0.1256], ["C", 0.5, 0.8333, 0.1256], ["C", 0.5, 0.3333, 0.1256], ["C", 0.6667, 0.6667, 0.1256], ["C", 0.8333, 0.0, 0.1256], ["C", 0.6667, 0.1667, 0.1256], ["C", 0.8333, 0.5, 0.1256], ["C", 0.0, 0.8333, 0.1256], ["C", 0.0, 0.3333, 0.1256], ["Si", 0.1667, 0.6667, 0.1674], ["Si", 0.3333, 0.0, 0.1674], ["Si", 0.1667, 0.1667, 0.1674], ["Si", 0.3333, 0.5, 0.1674], ["Si", 0.5, 0.8333, 0.1674], ["Si", 0.5, 0.3333, 0.1674], ["Si", 0.6667, 0.6667, 0.1674], ["Si", 0.8333, 0.0, 0.1674], ["Si", 0.6667, 0.1667, 0.1674], ["Si", 0.8333, 0.5, 0.1674], ["Si", 0.0, 0.8333, 0.1674], ["Si", 0.0, 0.3333, 0.1674], ["C", 1.0, 0.5, 0.1813], ["C", 0.1667, 0.8333, 0.1813], ["C", 0.0, 0.0, 0.1813], ["C", 0.1667, 0.3333, 0.1813], ["C", 0.3333, 0.6667, 0.1813], ["C", 0.3333, 0.1667, 0.1813], ["C", 0.5, 0.5, 0.1813], ["C", 0.6667, 0.8333, 0.1813], ["C", 0.5, 1.0, 0.1813], ["C", 0.6667, 0.3333, 0.1813], ["C", 0.8333, 0.6667, 0.1813], ["C", 0.8333, 0.1667, 0.1813], ["Si", 1.0, 0.5, 0.2232], ["Si", 0.1667, 0.8333, 0.2232], ["Si", 0.0, 0.0, 0.2232], ["Si", 0.1667, 0.3333, 0.2232], ["Si", 0.3333, 0.6667, 0.2232], ["Si", 0.3333, 0.1667, 0.2232], ["Si", 0.5, 0.5, 0.2232], ["Si", 0.6667, 0.8333, 0.2232], ["Si", 0.5, 1.0, 0.2232], ["Si", 0.6667, 0.3333, 0.2232], ["Si", 0.8333, 0.6667, 0.2232], ["Si", 0.8333, 0.1667, 0.2232], ["C", 0.1667, 0.6667, 0.2372], ["C", 0.3333, 0.0, 0.2372], ["C", 0.1667, 0.1667, 0.2372], ["C", 0.3333, 0.5, 0.2372], ["C", 0.5, 0.8333, 0.2372], ["C", 0.5, 0.3333, 0.2372], ["C", 0.6667, 0.6667, 0.2372], ["C", 0.8333, 0.0, 0.2372], ["C", 0.6667, 0.1667, 0.2372], ["C", 0.8333, 0.5, 0.2372], ["C", 0.0, 0.8333, 0.2372], ["C", 0.0, 0.3333, 0.2372], ["H", 0.1667, 0.6667, 0.2609], ["H", 0.3333, 0.0, 0.2609], ["H", 0.1667, 0.1667, 0.2609], ["H", 0.3333, 0.5, 0.2609], ["H", 0.5, 0.8333, 0.2609], ["H", 0.5, 0.3333, 0.2609], ["H", 0.6667, 0.6667, 0.2609], ["H", 0.8333, 0.0, 0.2609], ["H", 0.6667, 0.1667, 0.2609], ["H", 0.8333, 0.5, 0.2609], ["H", 0.0, 0.8333, 0.2609], ["H", 0.0, 0.3333, 0.2609], ["O", 0.9028, 0.356, 0.9093], ["Sm", 0.1884, 0.1569, 0.8031], ["Sm", 0.703, 0.7293, 0.9402], ["O", 0.6694, 0.5457, 0.9123], ["Sm", 0.3382, 0.504, 0.6759], ["Sc", 0.1042, 0.7995, 0.8693], ["O", 0.6463, 0.8697, 0.967], ["Sc", 0.4363, 0.3307, 0.7393], ["O", 0.198, 0.8251, 0.9651], ["O", 0.6663, 0.3383, 0.6435], ["O", 0.6585, 0.3317, 0.8541], ["Sm", 0.3539, 0.833, 0.6788], ["O", 0.7338, 0.8969, 0.9051], ["O", 0.0548, 0.7098, 0.9092], ["O", 0.84, 0.4938, 0.6934], ["O", 0.9867, 0.9902, 0.6456], ["O", 0.4964, 0.6426, 0.8531], ["O", 0.2201, 0.4438, 0.9128], ["O", 0.09, 0.4766, 0.7527], ["O", 0.8257, 0.6692, 0.6414], ["Sm", 0.1368, 0.9247, 0.7389], ["O", 0.3148, 0.1519, 0.9615], ["O", 0.0269, 0.3846, 0.8496], ["Sm", 0.1229, 0.9371, 0.9363], ["O", 0.3768, 0.6759, 0.7103], ["O", 0.5772, 0.0009, 0.6976], ["O", 0.3274, 0.664, 0.644], ["Sm", 0.4277, 0.1319, 0.8707], ["O", 0.9049, 0.7815, 0.8578], ["Sc", 0.0124, 0.2856, 0.933], ["O", 0.2804, 0.0168, 0.6959], ["O", 0.3159, 0.6812, 0.7898], ["Sc", 0.2623, 0.6795, 0.7438], ["O", 0.7595, 0.0076, 0.8472], ["O", 0.858, 0.6784, 0.9639], ["O", 0.0074, 0.5314, 0.6438], ["O", 0.1, 0.6984, 0.8279], ["O", 0.9835, 0.0065, 0.7121], ["Sm", 0.3061, 0.8903, 0.806], ["Sm", 0.6012, 0.064, 0.7461], ["Sm", 0.507, 0.1675, 0.6746], ["O", 0.1172, 0.9187, 0.7899], ["O", 0.129, 0.7163, 0.7149], ["Sm", 0.8334, 0.4909, 0.9325], ["O", 0.8355, 0.2401, 0.7225], ["O", 0.0013, 0.157, 0.8994], ["O", 0.9745, 0.9798, 0.9635], ["O", 0.7108, 0.9279, 0.7671], ["O", 0.8288, 0.1621, 0.9615], ["O", 0.0656, 0.1033, 0.8442], ["Sm", 0.1676, 0.143, 0.676], ["O", 0.1825, 0.8367, 0.6428], ["O", 0.3408, 0.1698, 0.6426], ["Sm", 0.3682, 0.362, 0.9333], ["O", 0.8703, 0.4718, 0.7932], ["Sm", 0.4607, 0.59, 0.804], ["Sm", 0.6216, 0.5288, 0.865], ["O", 0.1917, 0.9962, 0.8894], ["Sm", 0.0251, 0.222, 0.7401], ["Sm", 0.7703, 0.9548, 0.6774], ["O", 0.9879, 0.2041, 0.7898], ["Sc", 0.7937, 0.0573, 0.8031], ["Sm", 0.0034, 0.7215, 0.6728], ["Sc", 0.9107, 0.9777, 0.8714], ["Sm", 0.7046, 0.7357, 0.7441], ["O", 0.2706, 0.3944, 0.8169], ["Sm", 0.6262, 0.3214, 0.8034], ["O", 0.1707, 0.3191, 0.9644], ["O", 0.4914, 0.5003, 0.6414], ["Sm", 0.6588, 0.5237, 0.6733], ["O", 0.4385, 0.3509, 0.6956], ["O", 0.3513, 0.9083, 0.7542], ["O", 0.5178, 0.524, 0.9647], ["O", 0.3897, 0.1452, 0.8196], ["O", 0.7035, 0.7269, 0.697], ["O", 0.3467, 0.6556, 0.9676], ["O", 0.6604, 0.5563, 0.8133], ["Sm", 0.1866, 0.3281, 0.8674], ["O", 0.6065, 0.0908, 0.8953], ["Sm", 0.2279, 0.654, 0.93], ["Sm", 0.9113, 0.6998, 0.8066], ["O", 0.017, 0.4972, 0.9629], ["Sm", 0.0883, 0.4795, 0.8056], ["Sm", 0.8089, 0.246, 0.8679], ["Sm", 0.941, 0.3478, 0.6748], ["O", 0.2339, 0.1857, 0.7513], ["O", 0.8276, 0.158, 0.6452], ["O", 0.5951, 0.2857, 0.7496], ["O", 0.1307, 0.3318, 0.698], ["O", 0.3488, 0.8937, 0.8562], ["O", 0.6477, 0.8213, 0.6422], ["Sc", 0.6482, 0.9966, 0.9307], ["O", 0.5065, 0.5233, 0.7571], ["O", 0.4555, 0.8242, 0.9177], ["O", 0.6566, 0.1252, 0.7977], ["O", 0.1632, 0.3314, 0.6437], ["Sm", 0.8813, 0.4758, 0.7417], ["O", 0.4895, 0.0013, 0.6425], ["Sm", 0.5311, 0.8536, 0.8712], ["O", 0.6623, 0.3293, 0.9626], ["O", 0.8924, 0.7059, 0.7538], ["O", 0.4029, 0.3309, 0.8838]]}, "definitions": "The barrier for holes is the channel's valence edge less the insulator's, and that for electrons is the insulator's conduction edge less the channel's. By our own rule, the glass's valence edge passes over one filled level for every 20 anions, which in oxides usually puts it 0.2 to 0.7 eV under the highest, and with nitrogen can put it further. Its conduction edge passes over up to as many empty levels that are spread over fewer than ten atoms.", "notes_on_the_results": {"caveats": ["Half or more of this design's stacks partly crystallised, so its mean barriers aren't those of a wholly amorphous insulator."]}, "run_times": ["r²SCAN and HSE06 on the channel's crystal in our DFT code (8 atoms): 8 s on 16 vCPUs (Intel Xeon).", "melt, quench and vibrations of the glass with PET-MAD, 6 runs (100 atoms): 2,267 to 2,489 s each on 4 vCPUs (AMD EPYC).", "r²SCAN relaxation of the glass in our DFT code, 6 runs (100 atoms): 123 to 608 s each on 16 vCPUs (AMD EPYC, Intel Xeon).", "levels of the glass in our DFT code, once with HSE06 and twice with dielectric-dependent PBE0, 6 runs (100 atoms): 244 to 701 s each on 16 vCPUs (AMD EPYC, Intel Xeon).", "melt and quench of the insulator on the channel with PET-MAD, 10 runs (270 atoms): 1,084 to 4,039 s each on 16 vCPUs (AMD EPYC).", "r²SCAN relaxation of the stack in our DFT code, 10 runs (366 atoms): 302 to 954 s each on 16 vCPUs (AMD EPYC, Intel Xeon)."]}